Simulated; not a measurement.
{"formula": "Gd2CuO4", "space_group": "Cmce", "property": "Raman spectrum", "method": {"name": "harmonic modes at Γ, from force constants by displacements in r²SCAN", "program": "The DFT code, with our own scripts for the modes and their symmetries", "known_error": "In our tests on 11 magnets with a gap, ten of them with a U, half of 62 measured Raman lines were met within 1.2%, and nine in ten within 3.8%."}, "notes": ["Only a few kinds of bond are examined in naming a mode's motion, so it may also stretch others.", "The magnetic order has less symmetry than the atoms, and the modes are averaged over its domains, so any splitting that it causes is left out.", "Scattering by magnons is left out.", "The remaining notes are on the crystal's structure and ground state.", "r²SCAN can choose the wrong magnetic order, or give one to a crystal that really has none."], "caution": "The crystal's structure or ground state is in some doubt; see the notes after the results.", "structure": {"cell": {"a": 11.949, "b": 5.494, "c": 5.493}, "sites": [["Gd", "8d", 0.3487, 0, 0], ["Cu", "4a", 0, 0, 0], ["O", "8e", 0.25, 0.2428, 0.25], ["O", "8f", 0, 0.2193, 0.7198]], "relaxed_in": "r²SCAN", "starting_structure": "a calculated one from the Open Quantum Materials Database"}, "values": {"lines_allowed_by_symmetry": 18, "strongest_line_cm-1": null, "strongest_line_percent_of_area": null, "strongest_line_efficiency_1e-9_per_cm_per_sr": null, "total_efficiency_1e-9_per_cm_per_sr": null, "lines": [{"frequency_cm-1": 93, "symmetry": "B1g", "kinetic_energy_and_motion": "Gd 88%"}, {"frequency_cm-1": 119, "symmetry": "B2g", "kinetic_energy_and_motion": "Gd 98%"}, {"frequency_cm-1": 124, "symmetry": "B1g", "kinetic_energy_and_motion": "Gd 99%"}, {"frequency_cm-1": 148, "symmetry": "Ag", "kinetic_energy_and_motion": "O 78%, Gd 22%"}, {"frequency_cm-1": 149, "symmetry": "B3g", "kinetic_energy_and_motion": "Gd 99%"}, {"frequency_cm-1": 186, "symmetry": "B2g", "kinetic_energy_and_motion": "Gd 93%"}, {"frequency_cm-1": 233, "symmetry": "Ag", "kinetic_energy_and_motion": "Gd 74%, O 26%"}, {"frequency_cm-1": 247, "symmetry": "B1g", "kinetic_energy_and_motion": "O 88%"}, {"frequency_cm-1": 292, "symmetry": "B2g", "kinetic_energy_and_motion": "O 92%"}, {"frequency_cm-1": 321, "symmetry": "Ag", "kinetic_energy_and_motion": "O 96%"}, {"frequency_cm-1": 342, "symmetry": "B3g", "kinetic_energy_and_motion": "O 100%"}, {"frequency_cm-1": 366, "symmetry": "B1g", "kinetic_energy_and_motion": "O 99%"}, {"frequency_cm-1": 372, "symmetry": "Ag", "kinetic_energy_and_motion": "O 100%; stretches Cu–O"}, {"frequency_cm-1": 415, "symmetry": "B3g", "kinetic_energy_and_motion": "O 100%"}, {"frequency_cm-1": 518, "symmetry": "B2g", "kinetic_energy_and_motion": "O 99%"}, {"frequency_cm-1": 518, "symmetry": "B1g", "kinetic_energy_and_motion": "O 99%"}, {"frequency_cm-1": 539, "symmetry": "B3g", "kinetic_energy_and_motion": "O 100%; stretches Cu–O"}, {"frequency_cm-1": 605, "symmetry": "B3g", "kinetic_energy_and_motion": "O 99%"}], "optical_modes_by_where_symmetry_allows_them": {"Raman": "4Ag + 5B1g + 4B2g + 5B3g", "infrared": "7B1u + 6B2u + 4B3u", "neither Raman nor infrared": "4Au"}}, "ground_state": {"method": "r²SCAN", "program": "dft", "energy_above_hull_meV_per_atom": 0, "magnetic_order": "antiferromagnetic"}, "notes_on_the_results": {"notes": ["The lines' areas aren't calculated. The DFT code gives a magnet's only in a GGA, and in PBEsol without a U this one has no gap, or almost none.", "A separate calculation of its harmonic spectrum, by frozen waves, found no imaginary mode at its own wavevectors.", "The remaining notes are on the crystal's structure and ground state.", "Without a U, the gap in r²SCAN of a compound with moments on an open d shell can be several times too narrow."]}, "run_times": {"this_property": ["r²SCAN finite-difference Γ-point phonons with their ground state (14 atoms, 128 k-points, spin-polarised): 37 min on 16 vCPUs (AMD EPYC).", "PBEsol single point (14 atoms, 75 k-points, spin-polarised): 40 s on 4 vCPUs (Intel Xeon).", "Together these used 9.8 vCPU-hours."]}}